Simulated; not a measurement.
{"formula": "Nd3CuSiS7", "space_group": "P6_3", "property": "electronic permittivity and Born charges", "method": {"name": "HSE06 perturbation theory, with the ions held, on the structure from r²SCAN", "program": "our DFT code", "known_error": "In our tests of HSE06 on 19 crystals without moments, the electronic permittivity was typically 2% from the measured one, and at worst 35% too low, but no tested crystal had 4f in the core."}, "notes": ["The indices and the reflectance, at normal incidence, hold well below the gap and above the vibrations, and the polarisability is by Clausius and Mossotti's relation. A single permittivity is a mean over directions, and the single index and the reflectance follow from the mean electronic permittivity. The principal indices are listed lowest first, and the birefringence is their spread.", "Tensors have x along a and y in the plane of a and b, and a Born tensor is that of the atom at its site's listed position, with a row for each direction of the field. An element's sites are numbered in the structure's order.", "The structure's stability wasn't tested in HSE06.", "The remaining notes are on the crystal's structure and ground state.", "Nd is calculated as trivalent, with its 4f electrons held in the core, so their moment and levels are left out. Its PAW file is pslibrary's, regenerated with an added f projector that was set by agreement with VASP.", "r²SCAN puts Cu's and Ag's filled d levels too high, so such a compound's gap is typically 0.6 to 1.1 eV too narrow, and can close."], "caution": "Some of these results are doubtful; see the notes after them.", "structure": {"cell": {"a": 10.19, "c": 5.782}, "sites": [["Nd", "6c", 0.1246, 0.357, 0], ["Cu", "2a", 0, 0, 0.4748], ["Si", "2b", "1/3", "2/3", 0.5871], ["S", "2b", "1/3", "2/3", 0.2238], ["S", "6c", 0.087, 0.2506, 0.4844], ["S", "6c", 0.113, 0.5881, 0.7292]], "relaxed_in": "r²SCAN", "starting_structure": "a calculated one from the Materials Project"}, "values": {"electronic_permittivity": 6.39, "refractive_index": 2.53, "principal_refractive_indices": [2.489, 2.547, 2.547], "birefringence": 0.058, "reflectance_below_the_gap": 0.188, "electronic_polarisability_Å3_per_formula_unit": 39.9, "electronic_permittivity_tensor": [[6.49, 0, 0], [0, 6.49, 0], [0, 0, 6.19]], "born_charges_e": [{"site": "Nd", "mean": 4.08, "tensor": [[3.46, -0.22, -0.32], [-0.13, 4.98, -0.52], [-0.22, -0.13, 3.79]]}, {"site": "Cu", "mean": 0.32, "tensor": [[0.24, -0.01, 0], [0.01, 0.24, 0], [0, 0, 0.48]]}, {"site": "Si", "mean": 2.9, "tensor": [[2.68, 0.24, 0], [-0.24, 2.68, 0], [0, 0, 3.33]]}, {"site": "S1", "mean": -2.11, "tensor": [[-1.84, -0.05, 0], [0.05, -1.84, 0], [0, 0, -2.65]]}, {"site": "S2", "mean": -2.31, "tensor": [[-2.8, -0.19, -0.05], [-0.3, -1.61, 0.08], [0.04, 0.1, -2.54]]}, {"site": "S3", "mean": -2.13, "tensor": [[-2.6, 0.15, 0.01], [0.29, -2.16, 0.26], [-0.09, 0.18, -1.64]]}]}, "ground_state": {"method": "r²SCAN", "program": "our DFT code", "energy_above_hull_meV_per_atom": 0, "magnetic_order_without_4f_moments": "none"}, "notes_on_the_results": {"notes": ["The field's k-mesh was a little too coarse. So HSE06's response is corrected by two thirds of the change that r²SCAN shows from that mesh to a converged one, since HSE06's electronic permittivity changed by about that share in our tests. Uncorrected, the mean electronic permittivity is 6.28."]}, "run_times": {"this_property": ["Our DFT code, HSE06 single point (24 atoms, 12 k-points): 92 s on 16 vCPUs (AMD EPYC).", "Our DFT code, HSE06 DFPT permittivity and Born charges with their ground state (24 atoms, 12 k-points): 12 min on 32 vCPUs (AMD EPYC).", "Our DFT code, r²SCAN DFPT permittivity and Born charges with their ground state, 2 runs (24 atoms): 1.7 min (12 k-points) and 9.7 min (45 k-points, 288-point k-mesh for the field's response in a reduced basis) on 16 vCPUs (AMD EPYC).", "Together these used 10 vCPU-hours."]}}